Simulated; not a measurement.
{"formula": "NH4BePO4", "space_group": "Pna2_1", "property": "band gap", "method": {"name": "HSE06, without phonons or spin–orbit coupling, but for the values that name the coupling", "program": "dft"}, "structure": {"cell": {"a": 8.721, "b": 8.588, "c": 4.936}, "sites": [["N", "4a", 0.0039, 0.1946, 0], ["H", "4a", 0.0068, 0.2938, 0.1146], ["H", "4a", 0.01, 0.2251, 0.8001], ["H", "4a", 0.0976, 0.8627, 0.5436], ["H", "4a", 0.0993, 0.1295, 0.0539], ["Be", "4a", 0.1748, 0.4072, 0.4858], ["P", "4a", 0.1841, 0.5855, 0.9862], ["O", "4a", 0.0104, 0.6076, 0.9929], ["O", "4a", 0.2328, 0.455, 0.1833], ["O", "4a", 0.2357, 0.5383, 0.6986], ["O", "4a", 0.2385, 0.2373, 0.5673]], "relaxed_in": "r²SCAN", "starting_structure": "a calculated one from the Materials Project"}, "values": {"band_gap_eV": 7.13, "gap_type": "direct", "valence_top_at": "Γ", "conduction_bottom_at": "Γ", "least_direct_gap_eV": 7.13, "band_gap_with_spin_orbit_eV": 7.13}, "ground_state": {"method": "r²SCAN", "program": "dft", "energy_above_hull_meV_per_atom": 0, "band_gap_eV": 5.9, "magnetic_order": "none"}, "notes_on_the_results": {"notes": ["Spin–orbit coupling doesn't change the gap in r²SCAN on this structure, and so is taken not to change HSE06's."], "on_the_method": {"known_error": "In our tests on 19 crystals other than halides to which it gave over 6 eV, HSE06 missed the measured gap, mostly an edge of absorption, by 0.65 eV on average, and was usually too narrow."}}, "run_times": {"this_property": ["HSE06 single point (44 atoms, 16 k-points): 21 s on 16 vCPUs (AMD EPYC).", "r²SCAN+SOC single point with band energies (44 atoms, 24 k-points, with a search for the band edges over many further k-points): 2.0 min on 16 vCPUs (AMD EPYC).", "Together these used 38 vCPU-minutes.", "Of these, the runs added for a study of the band edges with spin–orbit coupling (methods run: r²SCAN+SOC) used 32 vCPU-minutes.", "A calculation may also rest on runs that weren't added for it."]}}